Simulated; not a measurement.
{"formula": "Pa2PuO7", "space_group": "R-3m", "property": "electric field gradients and quadrupole couplings", "method": {"name": "r²SCAN", "program": "dft", "known_error": "In our tests on 74 crystals, none a known magnet or with a U, 83 quadrupole couplings lay typically 10% from the measured ones, but small ones can be far off, and in four salts with nearly degenerate d orbitals Fe's Mössbauer splittings were mostly 1.6 to 3 times too large."}, "notes": ["The gradients are for atoms at rest. Vzz is the tensor's principal value of largest size. A coupling is the size of eQVzz/h, for the isotope's tabulated quadrupole moment Q (Stone, IAEA, INDC(NDS)-0833, 2021). A site's number counts its element's sites in the structure's order.", "Spin–orbit coupling is left out, which can move the gradients at and beside Pa and Pu. In our tests it moved some heavy elements' by next to nothing, and Bi's in Bi₂Se₃ by over half.", "The gradients are those of the magnetic state, whose order, uneven filling of the orbitals or slight distortion can give a site a gradient or an asymmetry that the structure's symmetry forbids. Where it makes a site's atoms differ, the largest is given. An NQR line leaves out the hyperfine field of that order, which would split it.", "The remaining notes are on the crystal's structure and ground state.", "Few compounds of Pa have been made, so a missing competing phase is likelier than usual.", "A partly filled 5f shell has several states in r²SCAN, and a calculation can end in one that is up to 0.1 eV per atom above the lowest, with another gap and another ranking of the magnetic orders.", "r²SCAN puts the filled 5f levels of plutonium too high and the empty ones too low, so the real gap may be much wider than r²SCAN's, as it was by 1.5 to 2 eV in our tests of three dioxides.", "r²SCAN can choose the wrong magnetic order, or give one to a crystal that really has none."], "caution": "Some of these results are doubtful; see the notes after them.", "structure": {"cell": {"a": 3.86, "c": 31.298}, "sites": [["Pa", "6c", 0, 0, 0.4333], ["Pu", "3a", 0, 0, 0], ["O", "3b", 0, 0, 0.5], ["O", "6c", 0, 0, 0.0731], ["O", "6c", 0, 0, 0.2212], ["O", "6c", 0, 0, 0.3583]], "relaxed_in": "r²SCAN", "starting_structure": "a calculated one from the Alexandria database"}, "values": {"sites": {"Pa": {"Vzz_1e21_V_per_m2": null}, "Pu": {"Vzz_1e21_V_per_m2": null}, "O1": {"Vzz_1e21_V_per_m2": 1.63, "asymmetry": 0.02, "Vzz_axis": "along c (towards a neighbouring Pa)", "isotope": "17O", "quadrupole_coupling_size_MHz": 1.01, "highest_NQR_line_MHz": 0.302}, "O2": {"Vzz_1e21_V_per_m2": 1.87, "asymmetry": 0.01, "Vzz_axis": "towards a neighbouring Pu", "isotope": "17O", "quadrupole_coupling_size_MHz": 1.16, "highest_NQR_line_MHz": 0.348}, "O3": {"Vzz_1e21_V_per_m2": -1.51, "asymmetry": 0.05, "Vzz_axis": "along c", "isotope": "17O", "quadrupole_coupling_size_MHz": 0.934, "highest_NQR_line_MHz": 0.28}, "O4": {"Vzz_1e21_V_per_m2": -0.92, "asymmetry": 0.37, "Vzz_axis": "at 51° to its shortest bond (to Pa)", "isotope": "17O", "quadrupole_coupling_size_MHz": 0.572, "highest_NQR_line_MHz": 0.167}}}, "ground_state": {"method": "r²SCAN", "program": "dft", "energy_above_hull_meV_per_atom": 3, "magnetic_order": "antiferromagnetic"}, "notes_on_the_results": {"notes": ["In 10²¹ V/m², Vzz comes out as +2.8 (asymmetry 0.47) at Pa and +16.1 (asymmetry 0.92) at Pu. That isn't given as a value, since the f shell may be partly filled, and this calculation can't be relied on for which of its orbitals are filled.", "By Löwdin's projections, O1's p orbital along the axis of Vzz holds 1.49 electrons, and the two across it 1.60 each on average; O2's p orbital along the axis of Vzz holds 1.57 electrons, and the two across it 1.61 each on average; O3's p orbital along the axis of Vzz holds 1.63 electrons, and the two across it 1.56 each on average. These counts move charge from anions to cations, so they compare only between sites with like neighbours, and to about 0.03 electron. In our tests an imbalance of under 0.2 electron followed the gradient poorly.", "Where the asymmetry is near 1, Vzz's sign and axis say little.", "The remaining notes are on the crystal's structure and ground state.", "The ground state's moments on plutonium are the spins alone, without the orbital moments that spin–orbit coupling brings. The real moments on plutonium, and their order, may be quite different, or they may vanish.", "A distortion to a lower symmetry strains the crystal by up to 0.4% and shifts atoms by up to 0.02 Å, which is averaged out in the structure that is given."]}, "run_times": {"this_property": ["r²SCAN single point with electric field gradients (20 atoms, 150 k-points, spin-polarised): 4.5 min on 16 vCPUs (Intel Xeon).", "r²SCAN single point (20 atoms, 150 k-points, spin-polarised): 4.4 min on 16 vCPUs (Intel Xeon).", "Together these used 2.4 vCPU-hours."]}}